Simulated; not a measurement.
{"material": "amorphous Al₉₀Si₁₀ oxynitride with 27% N", "nominal_atomic_percent": {"Al": 38.04, "N": 15.59, "O": 42.14, "Si": 4.23}, "how_its_cells_were_made": "The learned potential PET-MAD-S 1.6 cooled 6 melts of about 98 atoms (starting temperature 3500 to 4000 K) at 77 to 87 K/ps, with its pressure corrected to DFT's, to 45% of their starting temperature, and then to 300 K in a few ps. VASP, in r²SCAN+rVV10 without spin, then relaxed each glass's atoms and volume at 0 K. Springs kept the hot anions from pairing. So fast a quench leaves more disorder than a real glass has, and the composition may really crystallise or unmix.", "cells": 6, "density": {"method": "The volume that VASP's r²SCAN+rVV10 gave after the learned potential's quench.", "known_error": "It was 4% from the measured density (root mean square) in 45 oxide glasses and dense films.", "g_per_cm3": 3.08}, "thermal_conductivity": {"method": "Calculated by the harmonic theory of Allen and Feldman, in r²SCAN+rVV10 without spin, by our plane-wave PAW DFT code. That relaxed each cell's atoms again at its volume, to 0.003 eV/Å, and found its force constants by perturbation theory, at 500 eV and Γ. They were interpolated to 4×4×4 wavevectors, with the long-ranged forces of the Born charges. A mode's diffusivity sums its couplings to the others by the heat flux, and we gave that sum's delta function a Gaussian's standard deviation of 1.5 to 1.7 meV, which is four spacings of the lower half of the modes. The modes have Bose–Einstein statistics, and the structure is frozen at every temperature. Anharmonicity, the long free paths of sound waves, any electrons' heat and a film's interfaces are left out.", "known_error": "It usually reads low, and it failed its check on films. For about 55 bulk oxide glasses at room temperature, it gave a median 0.8 of the measured value, and 0.65 to 1.1 for eight in ten. About a quarter of those were measured as diffusivities, which we multiplied by our own heat capacities. For 19 oxide and nitride films the median was 0.8 too, but that range was 0.5 to 1.6, and it predicted the changes between one laboratory's films no better than assuming none. In–Zn and In–Ga–Zn oxides read 0.45 to 0.75, and no oxide of Hf or Zr could be checked. Other temperatures are nearly unchecked, and the cold values can be much lower still, as Si₃N₄'s was at 100 K.", "numerical_tests": "In tests on three to fourteen oxide cells each, other k-points, a higher cutoff or HSE06 moved the value at 300 K by under 2%. Twice the atoms moved Al₂O₃'s by 2%, and SiO₂'s by −1 ± 8%. VASP's force constants, with our own sum, agreed within 3% in two cells.", "cautions": ["Some of these results are doubtful; see the notes after them."], "at_300_k_w_per_m_k": 1.48, "its_standard_error_over_the_cells": 0.03, "by_cell_at_300_k_w_per_m_k": {"1": 1.51, "2": 1.55, "3": 1.39, "4": 1.37, "5": 1.46, "6": 1.58}, "thermal_diffusivity_at_300_k_mm2_per_s": 0.624, "by_temperature_w_per_m_k": {"100 K": 0.55, "150 K": 0.885, "200 K": 1.14, "250 K": 1.34, "300 K": 1.48, "400 K": 1.66, "500 K": 1.77, "600 K": 1.83}, "notes_on_the_results": {"cautions": ["In cells 1, 2, 3, 5 and 6, halving or doubling the Gaussian changes the value at 100 K by 11 to 15%."]}}, "minimum_thermal_conductivity": {"method": "Cahill and Pohl's formula, for comparison, with the speeds of sound from Voigt's averages of VASP's r²SCAN+rVV10 elastic constants. For those a learned potential proposed how the ions follow a strain.", "known_error": "For about 75 oxides and nitrides, the value at 300 K was a median 1.0 times the measured one, and 0.7 to 1.6 for eight in ten. Such cells' Young's moduli average about a fifth under the measured ones, so the speeds are probably a tenth low.", "longitudinal_and_transverse_speeds_km_per_s": [8.43, 4.76], "at_300_k_w_per_m_k": 1.5, "at_high_temperature_w_per_m_k": 2.0}, "thermodynamics": {"method": "Our harmonic sums over the same r²SCAN+rVV10 modes of our DFT code, at constant volume.", "known_error": "They weren't checked against measurements. They leave out anharmonicity, expansion, the glass transition and the configurational entropy.", "heat_capacity_j_per_g_k": {"100 K": 0.208, "150 K": 0.379, "200 K": 0.534, "250 K": 0.664, "300 K": 0.768, "400 K": 0.915, "500 K": 1.01, "600 K": 1.06}, "vibrational_entropy_at_300_k_j_per_k_and_mole_of_atoms": 12.5, "zero_point_energy_mev_per_atom": 94.1}, "vibrations": {"method": "Our sums over the same harmonic r²SCAN+rVV10 modes and Allen–Feldman diffusivities of our DFT code, with the cells pooled. A participation ratio is 1 where all atoms share a mode's energy equally.", "known_error": "They weren't checked against measurements. In four cells of various glasses, VASP's wavenumbers agreed within about 5 cm⁻¹ (root mean square). So small a cell describes the lowest band poorly, and overstates a localised mode's participation ratio.", "columns": ["per cent of the modes", "their mean diffusivity in mm²/s", "per cent of the conductivity at 300 K", "their mean participation ratio at Γ", "per cent of the infrared intensity at Γ, by the Born charges of every cell"], "by_wavenumber_per_cm": {"0 to 100": [1.7, 1.761, 7.6, 0.27, 0.3], "100 to 200": [9.6, 0.859, 20.2, 0.45, 1.7], "200 to 300": [14.3, 0.727, 23.5, 0.49, 3.7], "300 to 400": [14.3, 0.672, 19.5, 0.48, 7.2], "400 to 500": [11.7, 0.577, 11.9, 0.48, 8.7], "500 to 600": [11.8, 0.457, 8.0, 0.43, 13.6], "600 to 700": [11.1, 0.326, 4.4, 0.38, 20.8], "700 to 800": [10.6, 0.259, 2.6, 0.28, 23.3], "800 to 900": [7.9, 0.259, 1.5, 0.22, 12.2], "900 to 1000": [5.0, 0.224, 0.7, 0.12, 4.5], "1000 to 1100": [1.8, 0.157, 0.1, 0.06, 3.5], "1100 to 1200": [0.2, 0.064, 0.0, 0.02, 0.5]}}, "dielectric_response": {"method": "Perturbation theory in r²SCAN+rVV10 by our DFT code, on a shifted 2×2×2 mesh, with the ions' part from the harmonic modes at Γ. One soft mode can dominate that part in a cell, so these are medians over every cell.", "known_error": "These weren't themselves checked against measurements. In 356 oxide cells both constants were a median 2% above those of a method in VASP, whose static constant erred by about 25% against measured oxides. That one was 1.6 to 1.8 times too high for five of nine films with much La or Zr, and only 0.4 to 0.6 of the four highest measured constants, those of Nb₂O₅, SrTa₂O₆, LaLuO₃ and a bismuth borate.", "electronic_dielectric_constant": 3.16, "static_dielectric_constant": 8.76, "mean_born_charges_e": {"Al": 2.72, "N": -2.21, "O": -1.94, "Si": 3.11}}, "run_times": ["r²SCAN+rVV10 relaxation, perturbation theory with a field and Allen–Feldman sums in our DFT code, 6 runs (97 to 102 atoms): 302 to 357 s each on 16 vCPUs (AMD EPYC)."]}